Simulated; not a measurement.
{"formula": "Bi5Al3Br12", "space_group": "R-3c", "property": "lattice thermal conductivity", "of": {"temperature_K": 600}, "method": {"name": "the phonons' Boltzmann equation with three-phonon, four-phonon and isotope scattering, and wave-like tunnelling between branches, on forces from r²SCAN+rVV10", "program": "The DFT code, phono3py 4.13 and FourPhonon 1.3, with our own scripts for the force constants", "known_error": "In our tests near 300 K, some in PBEsol, crystals that were too anharmonic for this method or had imaginary modes came out at 0.3 to 4 times the measured value."}, "notes": ["The crystal is taken as perfectly ordered, and any mixing of its elements on one kind of site, as in a solid solution, would usually lower the conductivity, and greatly if their masses differ widely.", "An element's sites are numbered in the order in which the structure lists them.", "Wavevectors q are in the reciprocal axes of the conventional cell.", "The vibrations are calculated without spin–orbit coupling, which can shift them with such heavy atoms.", "The remaining notes are on the crystal's structure and ground state.", "Without spin–orbit coupling, the gap in r²SCAN+rVV10 of a compound of Pb, Bi or Po can be far wider than the real one, as it is in PbTe and Bi₂Te₃.", "With spin–orbit coupling a gap in r²SCAN+rVV10 is usually too narrow, so it needn't be nearer the real one than the gap without."], "caution": "Some of these results are doubtful; see the notes after them.", "structure": {"cell": {"a": 12.253, "c": 30.923}, "sites": [["Bi", "12c", 0, 0, 0.173], ["Bi", "18e", 0.1536, 0, 0.25], ["Al", "18e", 0.5204, 0, 0.25], ["Br", "36f", 0.0097, 0.4178, 0.189], ["Br", "36f", 0.0541, 0.2153, 0.4066]], "relaxed_in": "r²SCAN+rVV10", "starting_structure": "a calculated one from the Materials Project"}, "values": {"conductivity_W_per_m_K": null}, "ground_state": {"method": "r²SCAN+rVV10", "program": "dft", "energy_above_hull_meV_per_atom": 14, "magnetic_order": "none"}, "notes_on_the_results": {"notes": ["The conductivity isn't settled, since at 600 K the calculated widths of its phonons are on average 29.9% of their frequencies, counting none as over 100%, and we trust this perturbation theory only up to 8%. Without four-phonon scattering, whose calculated rates are unsure once they are so high, the mean width would be 14.2%. The fitted force constants give no imaginary phonon.", "The solution itself came to 0.18 W/(m K), as a mean over directions. That and the figures below may be far off, and count as no values. In our tests, crystals that were too anharmonic mostly came out at 0.4 to 0.9 times their measured conductivities, but CuI at 4 times. The force constants were fitted to the forces in 36 randomly displaced supercells, with Born charges found by perturbation theory with r²SCAN.", "By direction, the solution came to 0.17 W/(m K) in the plane of a and b, and 0.20 along c.", "The heat capacity is 1.22 MJ/(m³ K). In displacements as large as classical thermal motion's, the cubic forces are 28% of the harmonic ones. The strongest bonds set that figure, which says little of a loosely held atom. Over all the modes, most of which carry little heat, the phonons' widths are on average 29.9% of their frequencies, and would be 14.2% without four-phonon scattering. Four-phonon collisions make 41% of the scattering of those that carry the heat.", "Half of the heat is carried by phonons below 26 cm⁻¹, and nine tenths below 102, in a spectrum that reaches 422 and whose widest gap runs from 210 to 364. Half is carried by free paths of over 0.25 nm, in modes that hold 2.9% of the heat capacity. Half is carried by phonons that are faster than 0.58 km/s, and half by those that live longer than 0.56 ps. These medians follow whichever modes still carry the heat, so more scattering can raise them.", "By frequency, in steps of 20 cm⁻¹ from zero, the shares of the heat are 43, 18, 13, 10, 4, 5 and 2%, with 4% above 140. By branch, counted from the lowest at each wavevector, the first 6 carry 6, 6, 3, 1, 3 and 4%, and the other 114 together 77%.", "These are the 8 modes with the largest shares of the heat on this mesh of 225 wavevectors, each with its number of equivalent wavevectors, its frequency, speed and lifetime, and their joint share: branch 7 at q = (1/5, 0, 0), ×6, 15 cm⁻¹, 1.9 km/s, 2.2 ps, 9.4%; branch 7 at q = (1/5, 0, 1/3), ×6, 16 cm⁻¹, 1.7 km/s, 1.7 ps, 4.6%; branch 1 at q = (0, 1/5, 1/3), ×6, 8 cm⁻¹, 1.1 km/s, 3.3 ps, 3.5%; branch 7 at q = (0, 1/5, 1/3), ×6, 18 cm⁻¹, 1.8 km/s, 1.0 ps, 3.4%; branch 2 at q = (1/5, 0, 0), ×6, 7 cm⁻¹, 1.1 km/s, 1.7 ps, 2.2%; branch 1 at q = (1/5, 0, 0), ×6, 6 cm⁻¹, 0.84 km/s, 2.3 ps, 1.9%; branch 2 at q = (1/5, 0, 1/3), ×6, 8 cm⁻¹, 1.0 km/s, 1.8 ps, 1.7%; branch 3 at q = (0, 0, 1/3), ×2, 9 cm⁻¹, 2.3 km/s, 1.4 ps, 1.5%. The modes nearest Γ also stand for the longer waves that the mesh misses, so their shares, and those of the lowest frequencies, depend on the mesh. The four-phonon rates are sampled at random, so the lifetime and share of a mode that is scattered mostly that way can be far off.", "It would be 9% higher without four-phonon scattering, the same with one isotope of each element, and the same by relaxation times. Tunnelling between modes gives 92% of it, or 0.16 W/(m K), which is left out of the shares of the heat above. In grains of 100 nm, whose walls scatter every phonon, it is 0.18 W/(m K), or 100% as much. That includes 0.16 W/(m K) of tunnelling, which was calculated again with the walls' scattering added to the modes' widths. Of the heat in those grains, tunnelling aside, half is carried below 27 cm⁻¹ and nine tenths below 102, and the lowest three branches carry 16%. With tunnelling, the conductivity within such a grain is 0.17 W/(m K) along a, 0.17 along b and 0.20 along c. Tunnelling isn't calculated again for the mean values without four-phonon scattering and with one isotope of each element, but is held at 0.16 W/(m K).", "By the fitted force constants, the lowest optical mode at Γ is 12 cm⁻¹, with 85% of its kinetic energy on Bi (60% on Bi1 and 25% on Bi2) and 15% on Br; and the lowest mode of the waves that double the cell, at q = (1/2, 0, 1/2), is 9 cm⁻¹, with 83% of its kinetic energy on Bi (56% on Bi1 and 28% on Bi2) and 16% on Br (12% on Br2). Under 40 cm⁻¹ the fit can be off by tens of cm⁻¹, and can hide a weak instability. A mode can be low because its atoms are heavy, so these shares needn't show which atom is held most loosely.", "At 600 K its phonons are strongly damped. Heat then also shifts their frequencies, which is left out, and can change the value by a third or more.", "Its harmonic spectrum, by frozen waves, leaves it unsettled whether any mode is imaginary.", "The remaining notes are on the crystal's structure and ground state.", "The ground state's band edges weren't searched for again with spin–orbit coupling, so its gap with that may be too wide."]}, "run_times": {"this_property": ["Drawing of randomly displaced supercells: 3 s on 4 vCPUs (AMD EPYC).", "r²SCAN+rVV10 single point, 40 runs: from 17 s (120 atoms, 2 k-points) to 6.5 min (200 atoms, 2×2×2 k-mesh) on 16 vCPUs, summing to 57 min.", "r²SCAN DFPT permittivity and Born charges with their ground state (40 atoms, 16 k-points, further k-points of its own for the field's response): 73 s on 16 vCPUs (Intel Xeon).", "phono3py and FourPhonon, phonon Boltzmann transport with three-phonon scattering and randomly sampled four-phonon processes, after a fit of force constants to given forces (40 atoms, 225 three-phonon q-points): 8.4 min on 16 vCPUs (AMD EPYC).", "Together these used 18 vCPU-hours."]}}